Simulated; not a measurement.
{"formula": "Cs5USe5", "space_group": "C2/m", "property": "Bader charges", "method": {"name": "r²SCAN+rVV10, with Bader's analysis of the density", "program": "our DFT code", "known_error": "In our tests on over 100 crystals, our DFT code's and VASP's mean charges of an element differed by 0.01 e in the median, and by about 0.3 e at most, in perchlorates, where our DFT code's match a calculation with all the electrons."}, "notes": ["Sites are numbered by element in the order of the structure's list, and are given only where an element's atoms differ by 0.05 e or more.", "A Bader charge is not an oxidation state: in a salt it's usually smaller, and in an alloy it also counts how the atoms share the space.", "Our own script averages the atoms' charges, and gives any maximum of the density on a bond between two like atoms of a non-metal or metalloid to those atoms.", "The values leave out spin–orbit coupling.", "The remaining notes are on the crystal's structure and ground state.", "A partly filled 5f shell has several states in r²SCAN, and a calculation can end in one that is up to 0.1 eV per atom above the lowest, with another gap and another ranking of the magnetic orders.", "The ground state's moments on uranium are the spins alone, without the orbital moments that spin–orbit coupling brings. The real moments on uranium, and their order, may be quite different, or they may vanish.", "r²SCAN puts the filled 5f levels of uranium too high and the empty ones too low, so the real gap may be much wider than r²SCAN's.", "With spin–orbit coupling a gap in r²SCAN+rVV10 is usually too narrow, so it needn't be nearer the real one than the gap without.", "r²SCAN+rVV10 can choose the wrong magnetic order, or give one to a crystal that really has none."], "caution": "The crystal's structure or ground state is in some doubt; see the notes after the results.", "values": {"mean_charges_e": {"Cs": 0.76, "U": 2.04, "Se": -1.17}, "charges_of_unlike_sites_e": {"Se1": -1.12, "Se2": -1.19, "Se3": -1.16}, "mean_basin_volumes_Å3": {"Cs": 38.4, "U": 20.8, "Se": 41.4}}, "structure": {"cell": {"a": 17.779, "b": 5.902, "c": 9.199, "beta": 116.74}, "sites": [["Cs", "2a", 0, 0, 0], ["Cs", "4i", 0.2913, 0, 0.2428], ["Cs", "4i", 0.3433, 0, 0.7364], ["U", "2c", 0, 0, 0.5], ["Se", "2d", 0, 0.5, 0.5], ["Se", "4i", 0.1332, 0, 0.4217], ["Se", "4i", 0.1239, 0, 0.8172]], "relaxed_in": "r²SCAN+rVV10", "starting_structure": "a calculated one from the Alexandria database"}, "ground_state": {"method": "r²SCAN+rVV10", "program": "our DFT code", "energy_above_hull_meV_per_atom": 65, "magnetic_order": "antiferromagnetic"}, "notes_on_the_results": {"notes": ["The basins leave out 3% of the cell, where the density is under 0.001 electrons per bohr³.", "The remaining notes are on the crystal's structure and ground state.", "The crystal's relaxation moved far from the starting structure.", "The ground state's band edges weren't searched for again with spin–orbit coupling, so its gap with that may be too wide."]}, "run_times": {"this_property": ["Our DFT code, r²SCAN+rVV10 single point with Bader charges (22 atoms, 60 k-points, spin-polarised): 3.1 min on 16 vCPUs (Intel Xeon)."]}}